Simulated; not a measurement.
{"formula": "Tl2CuAuSe4", "space_group": "I-4", "property": "optical response and colour of a metal", "method": {"name": "r²SCAN+rVV10", "program": "dft", "known_error": "In our tests on 21 metals, its reflectance near 633 nm missed the measured one by 4 percentage points in the median, but by 19 to 28 in copper, TiN and AuAl₂, and in an earlier test by 38 in VN."}, "notes": ["The spectrum is that of independent particles, without local fields or spin–orbit coupling. The free electrons' damping isn't calculated, but taken as 0.1 eV. The transitions between bands are smeared by 0.1 eV, and their lifetimes, which would smooth peaks and dips, are left out.", "A reflectance is a flat surface's at normal incidence, and the colour is that of its mirror reflection in daylight. They and ε are means over polarisations. The film is free-standing and has that mean ε, and the sunlight is AM1.5G. The sphere is far smaller than the wavelength, and a value for a range is a mean over photon energy. The dip is the lowest clear local minimum from 390 to 750 nm, and its place is only rough.", "The remaining notes are on the crystal's structure and ground state.", "r²SCAN+rVV10 puts Cu's and Ag's filled d levels too high, so such a compound's gap is typically 0.6 to 1.1 eV too narrow, and can close."], "caution": "Some of these results are doubtful; see the notes after them.", "structure": {"cell": {"a": 5.951, "c": 12.099}, "sites": [["Tl", "2a", 0, 0, 0], ["Tl", "2c", 0, 0.5, 0.25], ["Cu", "2b", 0, 0, 0.5], ["Au", "2d", 0, 0.5, 0.75], ["Se", "8g", 0.2175, 0.2355, 0.6189]], "relaxed_in": "r²SCAN+rVV10", "starting_structure": "a calculated one from the Open Quantum Materials Database"}, "values": {"unscreened_plasma_energy_of_free_electrons_eV": null, "polarisation_of_plasmon_and_onset": "none, as they are those of the mean ε", "lowest_plasmon_eV": null, "interband_onset_eV": null, "reflectance_percent": {"450 nm": 22, "550 nm": 30, "633 nm": 34, "650 nm": 35}, "permittivity_at_633_nm": {"ε1": 3.0, "ε2": 8.3}, "dip_in_reflectance": {"wavelength_nm": 440, "reflectance_percent": 22}, "interband_ε2": {"0.5 eV": 11, "0.75 eV": 15, "1 eV": 21, "1.25 eV": 15, "1.5 eV": 13, "2 eV": 8.1, "3 eV": 4.5, "5 eV": 6.7}, "colour_CIELAB": {"L*": 62, "a*": 1, "b*": 11, "C*": 11}, "sunlight_absorbed_by_an_opaque_piece_percent": 63, "daylight_through_a_10_nm_film_percent": 52, "width_of_hyperbolic_range_eV": 0.0, "absorption_of_a_small_sphere_in_water_um2_per_um3": {"400 to 700 nm": 17, "700 to 1350 nm": 7.5}, "mean_interband_ε2_from_800_to_2500_nm": 15}, "ground_state": {"method": "r²SCAN+rVV10", "program": "dft", "energy_above_hull_meV_per_atom": 88, "magnetic_order": "none"}, "notes_on_the_results": {"notes": ["In this method it is a semimetal, whose few free carriers depend on how the Fermi level is smeared. Their plasma energy comes out about 0.3 eV, which is too rough to count as a value, and the plasmon gets none either.", "Up to 8 eV, the mean ε₂ of the transitions between bands has local peaks of 21 at 1.0 eV, 7.0 at 3.3 eV, 7.8 at 4.5 eV and 7.9 at 5.9 eV. It is already over 1 at 0.3 eV, the lowest energy that is looked at, so no onset is given.", "At 633 nm, depending on the polarisation, it reflects 35% across c and 32% along c, a contrast of 3 points.", "Between 0.5 and 5 eV, a small sphere of it in water absorbs with its most prominent peak at 2.44 eV, where its cross-section for each volume is 20 μm² per μm³ and ε is 2.2 + 5.6i for the polarisation that absorbs most. By 5 eV that cross-section has risen further, to 42. The sphere's plasmon needs ε₁ near −3.5 and a small ε₂.", "From 6.10 eV to 6.39 eV, ε₁ is negative for one polarisation and positive for another, and that is the widest of several such stretches. But to count as hyperbolic it has to be larger in size than ε₂ in both, and no such range is 0.05 eV wide. Within that stretch it comes nearest at 6.24 eV, where ε is 0.50 + 6.3i across c and −0.25 + 7.1i along c."]}, "run_times": {"this_property": ["r²SCAN+rVV10 single point with independent-particle optics (8 atoms, 300 k-points, 150-point k-mesh for the optics, 124 bands, k·p interpolation between the k-points): 2.0 min on 4 vCPUs (Intel Xeon)."]}}